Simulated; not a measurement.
{"formula": "Yb5Ni4Sn10", "space_group": "P4/mbm", "property": "Bader charges", "method": {"name": "r²SCAN, with Bader's analysis of the density", "program": "our DFT code", "known_error": "In our tests on over 100 crystals, our DFT code's and VASP's mean charges of an element differed by 0.01 e in the median, and by about 0.3 e at most, in perchlorates, where our DFT code's match a calculation with all the electrons."}, "notes": ["Sites are numbered by element in the order of the structure's list, and are given only where an element's atoms differ by 0.05 e or more.", "A Bader charge is not an oxidation state: in a salt it's usually smaller, and in an alloy it also counts how the atoms share the space.", "Our own script averages the atoms' charges, and gives any maximum of the density on a bond between two like atoms of a non-metal or metalloid to those atoms.", "Electrons between the atoms, as in an electride, count as an atom's unless the density has a maximum there.", "The values leave out spin–orbit coupling.", "The remaining notes are on the crystal's structure and ground state.", "r²SCAN binds trivalent Yb too weakly, by about 0.6 eV for each Yb atom beyond its usual error, and divalent YbCl₂ by 0.4, in our tests against measurement. It also puts Yb's filled 4f levels too high, which narrows the gap of a compound of divalent Yb or closes it."], "caution": "The crystal's structure or ground state is in some doubt; see the notes after the results.", "values": {"mean_charges_e": {"Yb": 1.37, "Ni": -0.63, "Sn": -0.43}, "charges_of_unlike_sites_e": {"Yb1": 1.34, "Yb2": 1.41, "Yb3": 1.35, "Sn1": -0.87, "Sn2": -0.41, "Sn3": -0.24}, "mean_basin_volumes_Å3": {"Yb": 17.4, "Ni": 16.7, "Sn": 27.0}}, "structure": {"cell": {"a": 13.752, "c": 4.485}, "sites": [["Yb", "2a", 0, 0, 0], ["Yb", "4h", 0.1061, 0.6061, 0.5], ["Yb", "4h", 0.3199, 0.8199, 0.5], ["Ni", "8i", 0.0333, 0.2439, 0], ["Sn", "4g", 0.4275, 0.9275, 0], ["Sn", "8i", 0.1493, 0.7995, 0], ["Sn", "8j", 0.0093, 0.1656, 0.5]], "relaxed_in": "r²SCAN", "starting_structure": "a calculated one from the Materials Project"}, "ground_state": {"method": "r²SCAN", "program": "our DFT code", "energy_above_hull_meV_per_atom": 0, "magnetic_order": "none"}, "notes_on_the_results": {"notes": ["The remaining notes are on the crystal's structure and ground state.", "Spin–orbit coupling takes the ground state's density of states at the Fermi level from 0.74 to 2.04 per eV per atom. So large a change may come from a sharp peak, and is then unreliable."]}, "run_times": {"this_property": ["Our DFT code, r²SCAN single point with Bader charges (38 atoms, 108 k-points): 4.0 min on 16 vCPUs (Intel Xeon)."]}}